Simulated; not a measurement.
{"formula": "Sr1.25Ca0.75SiO4", "space_group": "P2_1/c", "property": "random alloy", "of": {"alloy": "(Sr1-xCax)2SiO4", "x": 0.375}, "method": {"name": "r²SCAN on a special quasirandom cell of 112 atoms, at 0 K and without the entropy of mixing; the gap is HSE06's without spin–orbit coupling, self-consistent on one k-point, plus what a dense mesh adds in the end members, and with degenerate band edges averaged", "program": "The DFT code, and icet 4.0 for the arrangement", "known_error": "In our tests on 19 crystals other than halides to which it gave over 6 eV, HSE06 missed the measured gap, mostly an edge of absorption, by 0.65 eV on average, and was usually too narrow; in 15 alloys, mostly of tetrahedral semiconductors, its bowing was 0.2 eV off on average."}, "notes": ["Ca is spread evenly over 2 kinds of site, though real atoms may prefer one."], "values": {"band_gap_eV": 6.35, "band_gap_with_spin_orbit_eV": 6.35, "gap_type": "direct", "valence_top_at": "Γ", "conduction_bottom_at": "Γ", "bowing_at_this_x_eV": 0.52, "end_members_gaps_in_this_structure_eV": {"Sr2SiO4": 6.34, "Ca2SiO4": 6.64}, "mixing_energy_meV_per_atom": 12.3, "interaction_parameter_eV_per_shared_site": 0.184, "formation_energy_eV_per_atom": -3.29, "density_g_per_cm3": 4.11, "volume_Å3_per_atom": 13.37, "volume_above_vegards_law_percent": 0.4}, "structure": {"cell": {"a": 5.617, "b": 6.965, "c": 10.841, "beta": 117.98}, "sites": [[{"Sr": 0.625, "Ca": 0.375}, "4e", 0.029, -0.0026, 0.3008], [{"Sr": 0.625, "Ca": 0.375}, "4e", 0.308, 0.1583, 0.0742], ["Si", "4e", 0.3437, 0.7196, 0.0823], ["O", "4e", 0.1526, 0.6778, 0.6404], ["O", "4e", 0.2572, 0.6754, 0.431], ["O", "4e", 0.2871, 0.0078, 0.5634], ["O", "4e", 0.3386, 0.2391, 0.8129]], "relaxed_in": "r²SCAN", "starting_structure": "one between the relaxed Sr2SiO4 and Ca2SiO4, both begun in the structure of Sr2SiO4, which is a calculated one from the Materials Project"}, "ground_state": {"method": "r²SCAN", "program": "dft", "energy_above_hull_meV_per_atom": 18}, "notes_on_the_results": {"notes": ["Among measured and predicted phases the hull is of Sr2SiO4 (P2_1/c) and Ca2SiO4 (Pnma), and lies 6 meV per atom below the end members in this structure, from which the mixing energy is taken.", "The structure is the supercell's average, in Sr2SiO4's symmetry, and the atoms lie up to 0.22 Å from its sites. A learned potential took the relaxation's first steps, and DFT finished it.", "The formation energy is relative to fcc Ca, fcc Sr (ferromagnetic in r²SCAN, unlike the real metal; the moments lower that metal by about 8 meV per Sr atom), diamond Si and O₂ molecules."]}, "run_times": {"this_property": ["r²SCAN single point, 2 runs (28 atoms): 7 s (96 k-points) and 29 s (24 k-points, spin-polarised) on 16 vCPUs.", "r²SCAN relaxation (28 atoms, 24 k-points, 5 steps): 5 s on 16 vCPUs (AMD EPYC).", "r²SCAN single point with band energies, 2 runs (28 atoms, 24 k-points): 5 s (bands at 20 k-points) and 10 s (bands at 71 k-points) on 16 vCPUs (AMD EPYC).", "The learned potential PET-MAD, first guess at the structure, which DFT may not use (28 atoms): 14 s on 4 vCPUs (AMD EPYC).", "r²SCAN single point, 3 runs (28 atoms): from 9 s (30 k-points, spin-polarised) to 11 s (120 k-points) on 16 vCPUs (AMD EPYC), summing to 29 s.", "r²SCAN single point, 2 runs (28 atoms, 32 k-points): 9 to 10 s each on 4 vCPUs (AMD EPYC).", "r²SCAN relaxation, 3 runs: from 9 s (28 atoms, 30 k-points, 4 steps) to 74 s (112 atoms, 2×2×2 k-mesh, 5 steps) on 16 vCPUs (AMD EPYC), summing to 93 s.", "r²SCAN single point with band energies, 2 runs: 17 s (28 atoms, 30 k-points, bands at 74 k-points) and 22 s (112 atoms, 1 k-point, bands at 2 k-points) on 16 vCPUs (AMD EPYC).", "r²SCAN single point with band energies, 3 runs (28 atoms): from 5 s (4 k-points, bands at 2 k-points) to 8 s (30 k-points, bands at 5 k-points) on 4 vCPUs (AMD EPYC), summing to 18 s.", "The learned potential PET-MAD, relaxations of the shaken end members, with the choice of their supercell (112 atoms): 72 s on 4 vCPUs (AMD EPYC).", "HSE06 single point with band energies, 4 runs (28 atoms, bands at 2 k-points): from 20 s (18 k-points) to 35 s (4 k-points) on 16 vCPUs (AMD EPYC), summing to 1.7 min.", "icet and the learned potential PET-MAD, search for a special quasirandom structure, and its relaxation to start DFT from (112 atoms): 1.8 min on 4 vCPUs (AMD EPYC).", "r²SCAN+SOC single point with band energies, 2 runs (28 atoms, 4 k-points, bands at 2 k-points): 9 to 10 s each on 16 vCPUs (AMD EPYC).", "HSE06 single point with unfolded bands (112 atoms, 1 k-point, bands at 2 k-points): 15 min on 16 vCPUs (AMD EPYC).", "Together these used 5.6 vCPU-hours.", "Its runs, timed or not, include those on its pure end members."]}}